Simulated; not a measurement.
{"formula": "Mg5AgGa2", "space_group": "Pbam", "property": "Bader charges", "method": {"name": "r²SCAN, with Bader's analysis of the density", "program": "our DFT code", "known_error": "In our tests on over 100 crystals, our DFT code's and VASP's mean charges of an element differed by 0.01 e in the median, and by about 0.3 e at most, in perchlorates, where our DFT code's match a calculation with all the electrons."}, "notes": ["Sites are numbered by element in the order of the structure's list, and are given only where an element's atoms differ by 0.05 e or more.", "A Bader charge is not an oxidation state: in a salt it's usually smaller, and in an alloy it also counts how the atoms share the space.", "Our own script averages the atoms' charges, and gives any maximum of the density on a bond between two like atoms of a non-metal or metalloid to those atoms.", "Electrons between the atoms, as in an electride, count as an atom's unless the density has a maximum there."], "values": {"mean_charges_e": {"Mg": 1.45, "Ag": -2.44, "Ga": -2.41}, "charges_of_unlike_sites_e": {"Mg1": 1.49, "Mg2": 1.42, "Mg3": 1.47}, "mean_basin_volumes_Å3": {"Mg": 7.4, "Ag": 38.3, "Ga": 39.5}}, "structure": {"cell": {"a": 5.93, "b": 11.574, "c": 4.502}, "sites": [["Mg", "2a", 0, 0, 0], ["Mg", "4g", 0.1063, 0.2631, 0], ["Mg", "4h", 0.1779, 0.6074, 0.5], ["Ag", "2c", 0, 0.5, 0], ["Ga", "4h", 0.1599, 0.8597, 0.5]], "relaxed_in": "r²SCAN", "starting_structure": "a calculated one from the Alexandria database"}, "ground_state": {"method": "r²SCAN", "program": "our DFT code", "energy_above_hull_meV_per_atom": 43, "magnetic_order": "none"}, "run_times": {"this_property": ["Our DFT code, r²SCAN single point with Bader charges (16 atoms, 288 k-points): 18 s on 16 vCPUs (AMD EPYC)."]}}